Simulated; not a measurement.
{"formula": "Sb", "space_group": "R-3m", "property": "the elastic constants, and the bulk, shear and Young's moduli", "method": {"name": "small strains, starting from the crystal as relaxed in optB86b-vdW", "program": "VASP 6.6.1", "run_in": "optB86b-vdW", "as_run": ["VASP strained the relaxed crystal, in optB86b-vdW."], "by_quantity": ["bulk modulus: optB86b-vdW, Hill's mean"], "in_general": "The cell is strained slightly along each independent direction, its atoms are relaxed, and the elastic constants are read from the stresses, in the ground state's own method and magnetic order. The moduli are Hill's means for a dense polycrystal at 0 K. They say how a perfect crystal gives at first, and nothing of when it yields or breaks. Our DFT code, VASP or ABINIT gives the forces and stresses, and our own scripts fit the constants to them. Outside our DFT code they also relax the atoms, and they correct VASP's stress for its cutoff."}, "notes": ["VASP strained the relaxed crystal, in optB86b-vdW."], "caution": "Some of these results are doubtful; see the notes after them.", "structure": {"cell": {"a": 4.359, "c": 11.307}, "sites": [["Sb", "6c", 0, 0, 0.2337]], "relaxed_in": "optB86b-vdW", "starting_structure": "a measured one from the Crystallography Open Database"}, "values": {"bulk_modulus_in_GPa": 40, "shear_modulus_in_GPa": 28, "Young's_modulus_in_GPa": 67}, "notes_on_the_results": {"notes": ["Elastic constants in GPa (atoms relaxed under strains of about 1%, x along a and y in the plane of a and b): C₁₁ = 96.4, C₁₂ = 23.0, C₁₃ = 23.7, C₃₃ = 44.9, C₄₄ = 35.9, C₁₄ = −21.1.", "A polycrystal, by Hill's mean: bulk modulus 39.5 GPa, shear modulus 27.5 GPa, Young's modulus 67.0 GPa, Poisson's ratio 0.22. The crystal is so anisotropic that the mean is only a rough guide, since Reuss's and Voigt's bounds put the shear modulus between 22.1 and 32.9 GPa."]}, "run_times": {"this_calculation": ["The learned potential PET-OMat, finite-difference Hessian to precondition DFT's relaxation, 4 runs (2 atoms): 8 to 10 s each on 4 vCPUs (Intel Xeon), summing to 38 s.", "VASP, optB86b-vdW relaxation in a fixed cell for the elastic constants, 4 runs (2 atoms, 19×19×19 k-mesh): from 7.0 min (2 steps) to 11 min (3 steps) on 16 vCPUs, summing to 36 min.", "Together these used 9.7 vCPU-hours."]}}